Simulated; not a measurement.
{"formula": "Mg3Bi", "space_group": "P6_3/mmc", "property": "orbital make-up of the electronic states", "method": {"name": "r²SCAN, with Löwdin's projections of the states", "program": "our DFT code", "known_error": "In our tests on 61 crystals, our DFT code and VASP agreed within 0.05 eV on a centre and 1 point on a share nine times in ten, but another choice of orbitals often changes a share by 10 to 60% of itself, and typically moves a centre by 0.1 eV, or by 0.3 for an early metal's d and 0.7 for a metal's p."}, "notes": ["Our DFT code projects the states on free atoms' orbitals, made orthogonal by Löwdin's method, and our own script averages over energy, so counts and shares are approximate.", "A shell's centre is the mean energy of the middle 80% of its filled states, over all its element's atoms, and its marks are the means around their 10% and 90% points. Its count includes its share of the bonds, so a formally empty shell has one too.", "Energies are from the Fermi level, and states are counted down to −17 eV. A shell may have gaps between its marks, so its centre is a mean and needn't be a level. Weight in a distant band can pull a mark far out, and the centre too.", "Densities of states are of both spins, and are converged to about 5%, except beside narrow peaks and in dips. Those at the Fermi level are averaged over about 0.1 eV, so beside a steep edge they take in its tail.", "These states are calculated without spin–orbit coupling, which would split Bi 6p."], "caution": "Some of these results are doubtful; see the notes after them.", "values": {"filled_shells": {"Bi 6s": {"electrons_per_atom": 1.9, "centre_eV": -11.58, "lower_mark_eV": -12.1, "upper_mark_eV": -7.4}, "Bi 6p": {"electrons_per_atom": 4.6, "centre_eV": -3.43, "lower_mark_eV": -5.5, "upper_mark_eV": -1.3}}, "states_at_the_fermi_level_per_eV_per_atom": 0.4, "mean_states_per_eV_per_atom_in_ranges_from_the_fermi_level": {"−1.5 to 0 eV": 0.34, "−0.3 to 0 eV": 0.39, "0 to 0.3 eV": 0.38, "0 to 1.5 eV": 0.46}, "shares_at_the_fermi_level_percent": {"Bi 6p": 18, "Bi 6s": 2, "the rest": 80}, "states_at_the_fermi_level_per_eV_per_atom_of_its_element": {"Bi 6s": 0.029, "Bi 6p": 0.29}}, "structure": {"cell": {"a": 6.387, "c": 5.456}, "sites": [["Mg", "6h", 0.8367, 0.6734, 0.25], ["Bi", "2c", "1/3", "2/3", 0.25]], "relaxed_in": "r²SCAN", "starting_structure": "a calculated one from the Alexandria database"}, "ground_state": {"method": "r²SCAN", "program": "our DFT code", "energy_above_hull_meV_per_atom": 122, "magnetic_order": "none"}, "notes_on_the_results": {"notes": ["Within 1.5 eV of the Fermi level the density of states, per eV and atom and averaged over about 0.1 eV, is highest (0.55) at +0.65 eV. Within 1.5 eV of the Fermi level it is lowest (0.26) at −1.30 eV.", "The rest of the states lies in shells that aren't named, such as most elements' outer s, or in no orbital, as between the atoms. At the Fermi level it is so large that the named shells are a poor description. Most metals' empty p shells aren't projected on, so their neighbours' counts and shares take in part of that weight.", "The remaining notes are on the crystal's structure and ground state.", "Another structure of this formula, one from the Materials Project in space group Pm-3m, lies 29 meV per atom below the crystal."]}, "run_times": {"this_property": ["Our DFT code, r²SCAN single point with density of states (8 atoms, 7×7×7 k-mesh, 12×12×12 k-mesh for the density of states): 49 s on 4 vCPUs (Intel Xeon)."]}}